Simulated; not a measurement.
{"formula": "Ba3Sc2Cr2As2O5", "space_group": "I4/mmm", "property": "electric field gradients and quadrupole couplings", "method": {"name": "r²SCAN", "program": "dft", "known_error": "In our tests on 74 crystals, none a known magnet or with a U, 83 quadrupole couplings lay typically 10% from the measured ones, but small ones can be far off, and in four salts with nearly degenerate d orbitals Fe's Mössbauer splittings were mostly 1.6 to 3 times too large."}, "notes": ["The gradients are those of the magnetic state, whose order, uneven filling of the orbitals or slight distortion can give a site a gradient or an asymmetry that the structure's symmetry forbids.", "The remaining notes are on the crystal's structure and ground state.", "Without a U, r²SCAN can turn an insulating oxide or halide with moments into a metal.", "r²SCAN can give a metal moments that are too large, or that the real one lacks, and can choose the wrong order."], "caution": "Some of these results are doubtful; see the notes after them.", "values": {"sites": null}, "structure": {"cell": {"a": 4.157, "c": 29.083}, "sites": [["Ba", "2a", 0, 0, 0], ["Ba", "4e", 0, 0, 0.1365], ["Sc", "4e", 0, 0, 0.4319], ["Cr", "4d", 0, 0.5, 0.25], ["As", "4e", 0, 0, 0.3014], ["O", "2b", 0, 0, 0.5], ["O", "8g", 0, 0.5, 0.0777]], "relaxed_in": "r²SCAN", "starting_structure": "a calculated one from the Open Quantum Materials Database"}, "ground_state": {"method": "r²SCAN", "program": "dft", "energy_above_hull_meV_per_atom": 0, "magnetic_order": "antiferromagnetic"}, "notes_on_the_results": {"notes": ["The gradients are for atoms at rest. Vzz is the tensor's principal value of largest size, in 10²¹ V/m², and η its asymmetry. C_Q is the size of eQVzz/h, for ⁷⁵As, which has spin 3/2 and Q = +311 mb (Stone, IAEA, INDC(NDS)-0833, 2021). A site's number counts its element's sites in the structure's order. None is given as a value, since a gradient at As didn't settle.", "The gradient at As didn't settle, since its Vzz of about +0.65 changes by 0.18 on a coarser mesh of k-points.", "Vzz at other sites: Ba1 +0.13, Ba2 −6.78, Sc +6.14, Cr +1.31, O1 −0.64, O2 +2.06.", "At another element's site that isn't called unsure, a coarser mesh of k-points may change the gradient by up to a quarter, or by 0.04 × 10²¹ V/m² where it is small."]}, "run_times": {"this_property": ["r²SCAN single point with electric field gradients, 2 runs (14 atoms, spin-polarised): 30 s (400 k-points) and 42 s (675 k-points) on 16 vCPUs (AMD EPYC)."]}}